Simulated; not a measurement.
{"series": "A free film of brookite (Pbca) TiO2 with (001) faces, 6 layers of cations thick, at its crystal's own lattice, with n × (NH3 taken up) on each face of the cell", "what_changes": "the number n", "about": "These values are gathered from the members' own records, and the series may have further members that aren't given here. A pair of members is compared in the methods that have both. The methods disagree on it if two put it in opposite orders, each by more than any stated margin, and it's otherwise too close to tell if one is within that margin. Signs are counted likewise. A percentage is null where the mean size is within the margin. Agreement between methods doesn't show that they're right.", "quantities": [{"quantity": "the mean surface energy of its two faces, against free NH3 at 0 K, in J/m²", "methods_and_checks": ["Single points, in VASP unless another code is named, on r²SCAN+rVV10 structures that the learned potential PET-MAD searched, at 0 K with static nuclei. One-shot HSE06 is HSE06's energy and levels on r²SCAN+rVV10's orbitals, without self-consistency. r²SCAN+rVV10's adsorption energies of water, with no vibrations, against 10 heats measured on oxides' powders: 39% off on average (our mark is 25%), and 10 are too large in size; the changes between them are 59% off (mark 50%), and 26 of 33 go the right way. This missed our marks. r²SCAN+rVV10's adsorption energies of water and ammonia, with no vibrations, against 6 from thermal desorption off single faces of TiO2 and MgO: 24% off on average (our mark is 25%), and 5 are too large in size; the changes between them are 40% off (mark 50%), and 6 of 6 go the right way. This met our marks. r²SCAN+rVV10's surface energies with water, against 7 measured on powders: 62% off on average (our mark is 25%), and 0 are too large in size; the changes between them are 92% off (mark 50%), and 13 of 17 go the right way. This missed our marks. A search with twice the effort, from another seed, found a lower form, by over 0.02 J/m², in 3 of 34 films with an ending or moved ions that keep their phase. The largest gain was 0.09 J/m², or 8% of their mean surface energy. The records give the forms so found, but a film with no such start may have missed as much."], "members": [{"member": "n = 1", "note": "It lies on another cut of the crystal than the one that breaks the fewest bonds, on which it ended higher or left its phase. Like films may lie on either cut, and a difference between them can be mainly due to that.", "r²SCAN+rVV10": 0.953, "r²SCAN": 0.745, "PBEsol": 0.631, "LDA": 0.804, "one-shot HSE06": 0.605}, {"member": "n = 2", "note": "The bare film that its change counts from lies on another cut of the crystal, so that change includes rearranging the film from one cut to the other.", "r²SCAN+rVV10": 0.587, "r²SCAN": 0.489, "PBEsol": 0.385, "LDA": 0.349, "one-shot HSE06": 0.46}], "agreement": {"margin": 0.02, "all methods": {"on_each_member's_sign": {"agree": 2, "disagree": 0}, "on_each_pair's_order": {"agree": 1, "disagree": 0}}, "r²SCAN against r²SCAN+rVV10": {"on_each_member's_sign": {"agree": 2, "disagree": 0}, "on_each_pair's_order": {"agree": 1, "disagree": 0}, "mean_difference": -0.153, "mean_absolute_difference_as_percent_of_the_mean_size": 19.9, "mean_absolute_difference_in_changes_between_members_as_percent_of_their_mean_size": 30.1}, "PBEsol against r²SCAN+rVV10": {"on_each_member's_sign": {"agree": 2, "disagree": 0}, "on_each_pair's_order": {"agree": 1, "disagree": 0}, "mean_difference": -0.262, "mean_absolute_difference_as_percent_of_the_mean_size": 34.0, "mean_absolute_difference_in_changes_between_members_as_percent_of_their_mean_size": 32.8}, "LDA against r²SCAN+rVV10": {"on_each_member's_sign": {"agree": 2, "disagree": 0}, "on_each_pair's_order": {"agree": 1, "disagree": 0}, "mean_difference": -0.193, "mean_absolute_difference_as_percent_of_the_mean_size": 25.1, "mean_absolute_difference_in_changes_between_members_as_percent_of_their_mean_size": 24.3}, "one-shot HSE06 against r²SCAN+rVV10": {"on_each_member's_sign": {"agree": 2, "disagree": 0}, "on_each_pair's_order": {"agree": 1, "disagree": 0}, "mean_difference": -0.237, "mean_absolute_difference_as_percent_of_the_mean_size": 30.8, "mean_absolute_difference_in_changes_between_members_as_percent_of_their_mean_size": 60.4}}}, {"quantity": "the film's energy over the compound's usual crystal, against free NH3 at 0 K, in meV per cation", "methods_and_checks": ["Single points, in VASP unless another code is named, on r²SCAN+rVV10 structures that the learned potential PET-MAD searched, at 0 K with static nuclei. One-shot HSE06 is HSE06's energy and levels on r²SCAN+rVV10's orbitals, without self-consistency. r²SCAN+rVV10's adsorption energies of water, with no vibrations, against 10 heats measured on oxides' powders: 39% off on average (our mark is 25%), and 10 are too large in size; the changes between them are 59% off (mark 50%), and 26 of 33 go the right way. This missed our marks. r²SCAN+rVV10's adsorption energies of water and ammonia, with no vibrations, against 6 from thermal desorption off single faces of TiO2 and MgO: 24% off on average (our mark is 25%), and 5 are too large in size; the changes between them are 40% off (mark 50%), and 6 of 6 go the right way. This met our marks. r²SCAN+rVV10's surface energies with water, against 7 measured on powders: 62% off on average (our mark is 25%), and 0 are too large in size; the changes between them are 92% off (mark 50%), and 13 of 17 go the right way. This missed our marks. A search with twice the effort, from another seed, found a lower form, by over 0.02 J/m², in 3 of 34 films with an ending or moved ions that keep their phase. The largest gain was 0.09 J/m², or 8% of their mean surface energy. The records give the forms so found, but a film with no such start may have missed as much."], "members": [{"member": "n = 1", "note": "It lies on another cut of the crystal than the one that breaks the fewest bonds, on which it ended higher or left its phase. Like films may lie on either cut, and a difference between them can be mainly due to that.", "r²SCAN+rVV10": 231.4, "r²SCAN": 164.5, "PBEsol": 121.7, "LDA": 176.8, "one-shot HSE06": 114.2}, {"member": "n = 2", "note": "The bare film that its change counts from lies on another cut of the crystal, so that change includes rearranging the film from one cut to the other.", "r²SCAN+rVV10": 136.6, "r²SCAN": 98.0, "PBEsol": 58.1, "LDA": 59.0, "one-shot HSE06": 76.6}], "agreement": {"margin": 3.0, "all methods": {"on_each_member's_sign": {"agree": 2, "disagree": 0}, "on_each_pair's_order": {"agree": 1, "disagree": 0}}, "r²SCAN against r²SCAN+rVV10": {"on_each_member's_sign": {"agree": 2, "disagree": 0}, "on_each_pair's_order": {"agree": 1, "disagree": 0}, "mean_difference": -52.8, "mean_absolute_difference_as_percent_of_the_mean_size": 28.7, "mean_absolute_difference_in_changes_between_members_as_percent_of_their_mean_size": 29.9}, "PBEsol against r²SCAN+rVV10": {"on_each_member's_sign": {"agree": 2, "disagree": 0}, "on_each_pair's_order": {"agree": 1, "disagree": 0}, "mean_difference": -94.1, "mean_absolute_difference_as_percent_of_the_mean_size": 51.1, "mean_absolute_difference_in_changes_between_members_as_percent_of_their_mean_size": 32.9}, "LDA against r²SCAN+rVV10": {"on_each_member's_sign": {"agree": 2, "disagree": 0}, "on_each_pair's_order": {"agree": 1, "disagree": 0}, "mean_difference": -66.1, "mean_absolute_difference_as_percent_of_the_mean_size": 35.9, "mean_absolute_difference_in_changes_between_members_as_percent_of_their_mean_size": 24.3}, "one-shot HSE06 against r²SCAN+rVV10": {"on_each_member's_sign": {"agree": 2, "disagree": 0}, "on_each_pair's_order": {"agree": 1, "disagree": 0}, "mean_difference": -88.6, "mean_absolute_difference_as_percent_of_the_mean_size": 48.2, "mean_absolute_difference_in_changes_between_members_as_percent_of_their_mean_size": 60.3}}}, {"quantity": "the film's gap, in eV", "methods_and_checks": ["Single points, in VASP unless another code is named, on r²SCAN+rVV10 structures that the learned potential PET-MAD searched, at 0 K with static nuclei. One-shot HSE06 is HSE06's energy and levels on r²SCAN+rVV10's orbitals, without self-consistency. The crystals' ionisation energies in HSE06, one-shot or self-consistent, against 9 from photoemission on oxides and GaN: 7% off on average (our mark is 10%), and 3 are too large in size; the changes between them are 71% off (mark 50%), and 24 of 27 go the right way. This missed our marks. A search with twice the effort, from another seed, found a lower form, by over 0.02 J/m², in 3 of 34 films with an ending or moved ions that keep their phase. The largest gain was 0.09 J/m², or 8% of their mean surface energy. The records give the forms so found, but a film with no such start may have missed as much. With hydrogen on the faces, the levels depend on which of several nearly tied arrangements is lowest. In 33 of our first 94 watered films with several forms, those within 0.1 eV of each other differed by over 0.5 eV in the vacuum's step, and by up to 1.9 eV, or 30% of an ionisation energy. One-shot gaps are wider than self-consistent ones by 10% in TiO2, 32% in CeO2, and within 5% of them in our other compounds that had both."], "members": [{"member": "n = 1", "note": "It lies on another cut of the crystal than the one that breaks the fewest bonds, on which it ended higher or left its phase. Like films may lie on either cut, and a difference between them can be mainly due to that.", "r²SCAN+rVV10": 2.77, "one-shot HSE06": 4.32}, {"member": "n = 2", "note": "The bare film that its change counts from lies on another cut of the crystal, so that change includes rearranging the film from one cut to the other.", "r²SCAN+rVV10": 2.77, "one-shot HSE06": 4.28}], "agreement": {"margin": 0.05, "one-shot HSE06 against r²SCAN+rVV10": {"on_each_member's_sign": {"agree": 2, "disagree": 0}, "on_each_pair's_order": {"agree": 0, "disagree": 0, "too_close_to_tell": 1}, "mean_difference": 1.53, "mean_absolute_difference_as_percent_of_the_mean_size": 55.2, "mean_absolute_difference_in_changes_between_members_as_percent_of_their_mean_size": null}}}, {"quantity": "the crystal's ionisation energy through the film's faces, as their mean, in eV", "methods_and_checks": ["Single points, in VASP unless another code is named, on r²SCAN+rVV10 structures that the learned potential PET-MAD searched, at 0 K with static nuclei. One-shot HSE06 is HSE06's energy and levels on r²SCAN+rVV10's orbitals, without self-consistency. The crystals' ionisation energies in HSE06, one-shot or self-consistent, against 9 from photoemission on oxides and GaN: 7% off on average (our mark is 10%), and 3 are too large in size; the changes between them are 71% off (mark 50%), and 24 of 27 go the right way. This missed our marks. A search with twice the effort, from another seed, found a lower form, by over 0.02 J/m², in 3 of 34 films with an ending or moved ions that keep their phase. The largest gain was 0.09 J/m², or 8% of their mean surface energy. The records give the forms so found, but a film with no such start may have missed as much. With hydrogen on the faces, the levels depend on which of several nearly tied arrangements is lowest. In 33 of our first 94 watered films with several forms, those within 0.1 eV of each other differed by over 0.5 eV in the vacuum's step, and by up to 1.9 eV, or 30% of an ionisation energy. One-shot gaps are wider than self-consistent ones by 10% in TiO2, 32% in CeO2, and within 5% of them in our other compounds that had both."], "members": [{"member": "n = 1", "note": "It lies on another cut of the crystal than the one that breaks the fewest bonds, on which it ended higher or left its phase. Like films may lie on either cut, and a difference between them can be mainly due to that.", "r²SCAN+rVV10": 5.93, "one-shot HSE06": 6.63}, {"member": "n = 2", "note": "The bare film that its change counts from lies on another cut of the crystal, so that change includes rearranging the film from one cut to the other.", "r²SCAN+rVV10": 6.16, "one-shot HSE06": 6.85}], "agreement": {"margin": 0.05, "one-shot HSE06 against r²SCAN+rVV10": {"on_each_member's_sign": {"agree": 2, "disagree": 0}, "on_each_pair's_order": {"agree": 1, "disagree": 0}, "mean_difference": 0.695, "mean_absolute_difference_as_percent_of_the_mean_size": 11.5, "mean_absolute_difference_in_changes_between_members_as_percent_of_their_mean_size": 4.3}}}, {"quantity": "the energy of the change from the bare film, against free NH3 at 0 K, in eV for each (NH3 taken up)", "methods_and_checks": ["Single points, in VASP unless another code is named, on r²SCAN+rVV10 structures that the learned potential PET-MAD searched, at 0 K with static nuclei. One-shot HSE06 is HSE06's energy and levels on r²SCAN+rVV10's orbitals, without self-consistency. r²SCAN+rVV10's adsorption energies of water, with no vibrations, against 10 heats measured on oxides' powders: 39% off on average (our mark is 25%), and 10 are too large in size; the changes between them are 59% off (mark 50%), and 26 of 33 go the right way. This missed our marks. r²SCAN+rVV10's adsorption energies of water and ammonia, with no vibrations, against 6 from thermal desorption off single faces of TiO2 and MgO: 24% off on average (our mark is 25%), and 5 are too large in size; the changes between them are 40% off (mark 50%), and 6 of 6 go the right way. This met our marks. r²SCAN+rVV10's surface energies with water, against 7 measured on powders: 62% off on average (our mark is 25%), and 0 are too large in size; the changes between them are 92% off (mark 50%), and 13 of 17 go the right way. This missed our marks. A search with twice the effort, from another seed, found a lower form, by over 0.02 J/m², in 3 of 34 films with an ending or moved ions that keep their phase. The largest gain was 0.09 J/m², or 8% of their mean surface energy. The records give the forms so found, but a film with no such start may have missed as much."], "members": [{"member": "n = 1", "note": "It lies on another cut of the crystal than the one that breaks the fewest bonds, on which it ended higher or left its phase. Like films may lie on either cut, and a difference between them can be mainly due to that.", "r²SCAN+rVV10": -1.124, "r²SCAN": -0.889, "PBEsol": -0.868, "LDA": -1.284, "one-shot HSE06": -0.579}, {"member": "n = 2", "note": "The bare film that its change counts from lies on another cut of the crystal, so that change includes rearranging the film from one cut to the other.", "r²SCAN+rVV10": -1.131, "r²SCAN": -0.843, "PBEsol": -0.816, "LDA": -1.349, "one-shot HSE06": -0.515}], "agreement": {"margin": 0.03, "all methods": {"on_each_member's_sign": {"agree": 2, "disagree": 0}, "on_each_pair's_order": {"agree": 0, "disagree": 1}}, "r²SCAN against r²SCAN+rVV10": {"on_each_member's_sign": {"agree": 2, "disagree": 0}, "on_each_pair's_order": {"agree": 0, "disagree": 0, "too_close_to_tell": 1}, "mean_difference": 0.262, "mean_absolute_difference_as_percent_of_the_mean_size": 23.2, "mean_absolute_difference_in_changes_between_members_as_percent_of_their_mean_size": null}, "PBEsol against r²SCAN+rVV10": {"on_each_member's_sign": {"agree": 2, "disagree": 0}, "on_each_pair's_order": {"agree": 0, "disagree": 0, "too_close_to_tell": 1}, "mean_difference": 0.286, "mean_absolute_difference_as_percent_of_the_mean_size": 25.3, "mean_absolute_difference_in_changes_between_members_as_percent_of_their_mean_size": null}, "LDA against r²SCAN+rVV10": {"on_each_member's_sign": {"agree": 2, "disagree": 0}, "on_each_pair's_order": {"agree": 0, "disagree": 0, "too_close_to_tell": 1}, "mean_difference": -0.189, "mean_absolute_difference_as_percent_of_the_mean_size": 16.8, "mean_absolute_difference_in_changes_between_members_as_percent_of_their_mean_size": null}, "one-shot HSE06 against r²SCAN+rVV10": {"on_each_member's_sign": {"agree": 2, "disagree": 0}, "on_each_pair's_order": {"agree": 0, "disagree": 0, "too_close_to_tell": 1}, "mean_difference": 0.581, "mean_absolute_difference_as_percent_of_the_mean_size": 51.5, "mean_absolute_difference_in_changes_between_members_as_percent_of_their_mean_size": null}}}, {"quantity": "the mean surface stress, in N/m", "methods_and_checks": ["Single points, in VASP unless another code is named, on r²SCAN+rVV10 structures that the learned potential PET-MAD searched, at 0 K with static nuclei. One-shot HSE06 is HSE06's energy and levels on r²SCAN+rVV10's orbitals, without self-consistency. It hasn't been checked against measurements. A search with twice the effort, from another seed, found a lower form, by over 0.02 J/m², in 3 of 34 films with an ending or moved ions that keep their phase. The largest gain was 0.09 J/m², or 8% of their mean surface energy. The records give the forms so found, but a film with no such start may have missed as much."], "members": [{"member": "n = 1", "note": "It lies on another cut of the crystal than the one that breaks the fewest bonds, on which it ended higher or left its phase. Like films may lie on either cut, and a difference between them can be mainly due to that.", "r²SCAN+rVV10": -0.38}, {"member": "n = 2", "note": "The bare film that its change counts from lies on another cut of the crystal, so that change includes rearranging the film from one cut to the other.", "r²SCAN+rVV10": 0.04}]}]}